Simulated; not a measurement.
{"film": "amorphous In–Ga–Zn oxide (In:Ga:Zn = 3:1:1)", "defect": "one H in an oxygen vacancy", "series": "Single H atoms in oxygen vacancies in amorphous In–Ga–Zn oxide (In:Ga:Zn = 3:1:1), from site to site", "method": "Plane-wave PAW DFT in our DFT code, at the one k-point (¼, ¼, ¼) and at the film's own fixed lattice. r²SCAN found the structures, with the middle of a smooth cutoff at 330 eV in the searches and then at 540 eV. HSE06, DD-PBE0 and HISS are single points at those structures, at 510 eV. DD-PBE0 has 1/ε∞ = 0.26 of exact exchange, by the film's calculated ε∞, and HISS is a double range-separated hybrid. An even number of electrons was relaxed without spin, and then tested for a lower magnetic state in r²SCAN, but in the hybrids only at saddles with a narrow gap. \"HSE06, relaxed\" is no single point, but has each structure converged again in HSE06. At each charge DFT relaxed starting structures about the site, and for a full shell that stayed there a learned potential proposed more. The lowest form at the site was taken, which needn't be the lowest in the cell. Where hops were searched, it then settled, step by step, into any lower minimum that it reaches with its electrons kept, either over less than 0.2 eV or, if that minimum is no hop away, by a way no higher than its lowest hop. Values are for the settled form unless they say otherwise. Only forms with the H on metal were searched, and a hydroxyl beside trapped electrons may lie lower. Further electrons count as the defect's if a metal within 4.2 Å of the H has a good share of them, so their trap may be a new bond beside it. Some starts at −1 moved metals or an O by 1 to 3 Å to make room for one, and how fast such a form arises is unknown. The learned potential followed up only the first round of those starts, and only where that gave a new or lower form. A formation energy has the Fermi level at the conduction edge, counts O from ½O₂ and H from ½H₂ at rest, and has Kumagai and Oba's correction for a charge's images. A level (q/q′) is the Fermi level at which those charges tie. Levels are counted from the same method's conduction edge in the perfect cell, with its atoms at rest, so a negative one is in the gap and a positive one in the band. That edge is at Γ, from a 2×2×2 mesh. Electrons that spread over more than a quarter of the atoms are the band's, and give no value. Atoms' shares and charges, lengths and harmonic wavenumbers are r²SCAN's. A free energy adds the ideal gas and three modes for each atom that comes or goes, and no other change in the film's vibrations or edges. To see whether the glass itself had relaxed, each full shell's form was undone, with any missing O put back in the best of up to 25 holes. A form one hop away wasn't, and may include such a gain. It's the end of one of the lowest few hops, and others may end lower. In, Ga and Zn count as bonded to O within 2.65, 2.35 and 2.5 Å, and to H within 2.45, 2.2 and 2.25. A bond to O is broken or made if it passes that by 0.15 Å on both sides. Coordinates are in Å from the O, the vacant site, the H or the middle of two H.", "film's_making": "The film is modelled by 8 cubic, periodic and stoichiometric cells of 168 atoms, with no surface and no hydrogen of their own. A learned potential cooled each from a melt, at 10 K/ps from 1,900 to 700 K, at no pressure. r²SCAN relaxed the cells to zero pressure, though a cube keeps a shear stress of about 1 GPa, and aged them: it put a vacancy (neutral, and +2) or a proton at each O, or a hydride beside each metal atom, relaxed, undid that and relaxed again, and kept any form that was over 0.04 eV lower with no O–O or metal–metal bond. A wider search can still find lower ones. A sputtered or ALD film isn't made so, and its structure may differ.", "known_errors": "At 34 sites r²SCAN's search was repeated with twice the effort and another seed. Of their 60 forms, 49 kept their energy within 0.05 eV. Seven came out lower, by up to 0.4 eV (about 30% of r²SCAN's gap), and four higher, by up to 0.75. Forms in five compositions were relaxed again in cells eight times as large, in r²SCAN at the lower cutoff and with no new search. Some bare vacancies then gave their electrons to the band, and fell by 0.4 to 1.5 eV (30% of r²SCAN's gap or more), so the small cell can hold forms that a film wouldn't. They were all three neutral ones whose filled level lay within 0.3 eV of the conduction edge, three of 13 from there to 0.7, and seven of nine at +1 within 0.6, but none of 13 deeper forms. With electrons kept at the defect, 39 levels moved by 0.05 eV (root mean square; 4% of that gap), and 81 formation energies by 0.06, but 20 others, in which more than five atoms move over 0.5 Å, by 0.18 (15%). At the same structures, 16 r²SCAN levels differed in VASP by 0.04 eV, and 40 formation energies by 0.07 (root mean squares; 3 and 5% of the gap). From each method's conduction edge, 29 levels lay on average 0.57 eV higher in r²SCAN than in the RPA with G₀W₀'s edge, and 0.40 higher in HSE06 (19 and 14% of G₀W₀'s gap). DD-PBE0's and HISS's differed from the RPA's by 2 and 5% of it (root mean squares), though their gaps are 17% wider. Those tests were made before starts that rearrange the film were added at −1. With about twice the starts, that form's energy then stayed within 0.05 eV at 11 of 16 sites, fell at two, by up to 0.7 eV (about half of r²SCAN's gap), and rose at three, by up to 0.5. In cells eight times as large, 20 forms with two electrons trapped beside one H were relaxed again too. Five of the nine whose filled level lay over r²SCAN's conduction edge or within 0.3 eV of it gave them to the band, but none of 11 deeper ones. With their electrons kept, their levels moved by 0.05 eV (root mean square; 3% of r²SCAN's gap). ", "lab_check": "We found no measured thermodynamic level or formation energy of this defect in an amorphous film, so those and their trends with composition are unchecked. In crystalline ZnO, r²SCAN makes H on an O site a shallow donor, as is observed. Five of hydrogen's harmonic wavenumbers in crystalline ZnO and In₂O₃ were 5.3% from measured ones in r²SCAN (root mean square, with the stretches' anharmonicity taken out), which just misses our bar of 5%. This defect's two were 8% low and 5% high. HSE06's gap of amorphous InGaZnO₄ is 21% under measured ones, and DD-PBE0's and HISS's are 8 to 9% over.", "cell": {"atoms": "In42 Ga14 Zn14 O98", "side_Å": 13.01, "film's_density_g/cm³": 6.27}, "site": "cell 4, site 144 (InZn3), an O that was chosen at random, apart from its cell's others", "that_O_in_the_perfect_film": {"its_metals_(and_how_many_O_each_has)": "Zn at 1.96 Å (4 O), Zn at 2.06 Å (5 O), In at 2.08 Å (5 O), Zn at 2.14 Å (4 O)", "Bader_charge_e": -1.26, "electron's_potential_energy_over_the_mean_at_O_eV": 0.15, "atoms_within_3.5_Å_xyz": "O 0.00 0.00 0.00; Zn -0.48 -0.89 -1.68; Zn 1.67 -0.32 1.17; In -1.28 0.06 1.64; Zn 1.15 1.79 -0.19; O 2.71 0.53 -0.29; O 0.45 0.29 2.78; O -1.41 -2.24 1.13; O 0.03 2.42 -1.59; O 1.07 -0.39 -2.90; O -1.62 2.21 1.71; O -2.46 -0.72 -2.04; Zn 2.64 -0.90 -1.75; O 2.08 -2.08 1.79"}, "cell's_gap_eV": {"r²SCAN": 1.3, "HSE06": 2.39, "DD-PBE0": 3.17, "HISS": 3.3, "HSE06, relaxed": 2.48}, "calculated_static_permittivity_in_the_correction": 13.9, "charges": [{"charge": "+1", "starting_structures": "25", "hydrogen_is": "H on metal", "hydrogen": [{"nearest_O_Å": 2.666, "its_metals": "Zn at 1.78 Å (3 O), In at 1.91 Å (4 O)", "Bader_charge_e": -0.42}], "from_the_chosen_site_Å": 0.7, "film's_change": {"furthest_move": "Zn by 0.65 Å", "move_over_0.5_Å": "1 Zn", "bonds_made": "1 Zn–O"}, "atoms_within_3.5_Å_xyz": "H 0.00 0.00 0.00; Zn 0.00 -0.84 -1.57; In -0.66 0.12 1.78; O -0.72 -2.17 1.37; O 0.67 2.37 -1.20; O -1.95 -0.67 -1.92; Zn 2.43 -0.15 1.57; O 1.61 -0.35 -2.63; O 1.08 0.33 2.90; O -0.95 2.25 1.93; Zn 2.31 2.20 -0.15; O 3.27 0.49 0.00; Ga -3.22 -0.23 -0.71; O -0.11 -2.82 -1.85", "H's_wavenumbers_cm⁻¹": [1341, 780, 494], "formation_energy_eV": {"r²SCAN": 2.54, "HSE06": 2.54, "DD-PBE0": 2.89, "HISS": 3.13, "HSE06, relaxed": 2.58}, "of_which_the_images'_correction_in_r²SCAN_eV": 0.09, "a_lower_form_one_hop_away": {"hop": "from H on metal to a hydroxyl", "barrier_in_r²SCAN_eV": 0.98, "formation_energy_eV": {"r²SCAN": 2.42, "HSE06": 2.4, "DD-PBE0": 2.77, "HISS": 3.17, "HSE06, relaxed": 2.45}}, "to_add_for_a_free_energy_eV": {"for its H, against 0.05 bar of H₂": {"100 °C": 0.27}, "note": "Those two gases can't be in equilibrium together. In H₂, water sets a far lower potential for O, which wasn't calculated."}}, {"charge": "0", "starting_structures": "12, of which 10 gave electrons to the conduction band", "hydrogen_is": "H on metal", "hydrogen": [{"nearest_O_Å": 2.682, "its_metals": "Zn at 1.67 Å (3 O), Zn at 2.00 Å (4 O)", "Bader_charge_e": -0.46}], "trapped_electrons": {"of_the_highest_filled_level": "In with 4 O has 16% (and gains 0.32 e), In with 4 O has 16% (and gains 0.34 e)", "closest_of_those_metals": "In–In at 3.02 Å, against 3.83 in the perfect film"}, "from_the_chosen_site_Å": 0.57, "film's_change": {"furthest_move": "In by 2.06 Å", "move_over_0.5_Å": "1 In, 1 Zn and 1 O", "bonds_broken": "4 In–O", "bonds_made": "3 In–O and 1 Zn–O"}, "trapped_electrons'_Kohn–Sham_level_eV": {"r²SCAN": -0.21, "HSE06": -0.72, "DD-PBE0": -1.45, "HISS": -1.25, "HSE06, relaxed": -0.81}, "formation_energy_eV": {"r²SCAN": 4.67, "HSE06": 4.53, "DD-PBE0": 4.56, "HISS": 4.91, "HSE06, relaxed": 4.52}}, {"charge": "−1", "starting_structures": "117, of which 73 gave electrons to the conduction band, 4 trapped their charge elsewhere in the film and 6 went to another place or bonding", "hydrogen_is": "H on metal", "hydrogen": [{"nearest_O_Å": 2.614, "its_metals": "Zn at 1.66 Å (3 O), Zn at 1.87 Å (4 O)", "Bader_charge_e": -0.47}], "trapped_electrons": {"of_the_highest_filled_level": "In with 4 O has 24% (and gains 0.69 e), Ga with 4 O has 6% (and gains 0.11 e)", "closest_of_those_metals": "In–Ga at 3.10 Å, against 3.63 in the perfect film"}, "from_the_chosen_site_Å": 0.86, "film's_change": {"furthest_move": "Zn by 0.68 Å", "move_over_0.5_Å": "1 Zn", "bonds_made": "1 Zn–O"}, "atoms_within_3.5_Å_xyz": "H 0.00 0.00 0.00; Zn -0.81 -0.36 -1.40; Zn 1.18 0.42 1.39; O 2.33 1.19 0.03; In -1.85 0.89 1.68; Zn 2.22 -0.20 -1.48; O 0.66 0.27 -2.68; O -1.79 -1.63 1.38; O 1.70 -1.34 2.05; O -0.04 1.01 2.86; O -1.10 -2.29 -1.84; Zn 1.31 2.87 -0.13; O -0.35 3.01 -1.15; O -2.77 -0.04 -1.76; O 2.72 -1.83 -0.60; In -0.09 -2.42 2.45", "H's_wavenumbers_cm⁻¹": [1468, 727, 473], "trapped_electrons'_Kohn–Sham_level_eV": {"r²SCAN": 0.47, "HSE06": 0.2, "DD-PBE0": -0.43, "HISS": 0.0, "HSE06, relaxed": -0.24}, "formation_energy_eV": {"r²SCAN": 4.13, "HSE06": 3.9, "DD-PBE0": 3.64, "HISS": 4.12, "HSE06, relaxed": 3.79}, "of_which_the_images'_correction_in_r²SCAN_eV": 0.08, "to_add_for_a_free_energy_eV": {"for its H, against 0.05 bar of H₂": {"100 °C": 0.28}, "note": "Those two gases can't be in equilibrium together. In H₂, water sets a far lower potential for O, which wasn't calculated."}}], "level_(+1/−1)_from_the_conduction_edge_eV": {"r²SCAN": 0.8, "HSE06": 0.68, "DD-PBE0": 0.37, "HISS": 0.49, "HSE06, relaxed": 0.6}, "that_level_with_the_lower_forms_one_hop_away_eV": {"r²SCAN": 0.86, "HSE06": 0.75, "DD-PBE0": 0.43, "HISS": 0.48, "HSE06, relaxed": 0.67}, "stable_charge_at_the_conduction_edge,_before_any_hop": {"r²SCAN": "+1", "HSE06": "+1", "DD-PBE0": "+1", "HISS": "+1", "HSE06, relaxed": "+1"}, "those_methods_agree_on_it": true, "formation_energy_of_this_site's_vacancy_with_no_H,_before_any_settling_elsewhere,_by_charge_eV": {"+2": {"r²SCAN": 2.72, "HSE06": 2.81, "DD-PBE0": 3.51, "HISS": 3.78, "HSE06, relaxed": 2.89}, "0": {"r²SCAN": 3.06, "HSE06": 2.9, "DD-PBE0": 2.94, "HISS": 3.41, "HSE06, relaxed": 2.91}}, "energy_of_filling_it_from_H₂,_for_each_H,_with_electrons_at_the_conduction_edge_eV": {"from charge 0 to +1": {"r²SCAN": -0.52, "HSE06": -0.36, "DD-PBE0": -0.05, "HISS": -0.27, "HSE06, relaxed": -0.32}, "from charge +2 to +1": {"r²SCAN": -0.18, "HSE06": -0.27, "DD-PBE0": -0.62, "HISS": -0.65, "HSE06, relaxed": -0.31}}, "notes": ["At charge 0, in r²SCAN, the highest filled level lies over the conduction edge or within 0.6 eV of it, so in a larger cell the band may take its electrons.", "At charge 0, the form given is a separate and much higher structure, and not the lowest charge's form with one electron fewer, so no level is taken from it.", "At charge −1, in r²SCAN, HSE06, HISS and relaxed HSE06, the highest filled level lies over the conduction edge or within 0.3 eV of it, so in a larger cell the band may take its electrons."], "note_on_the_runs": "A run of rough relaxations has up to four, with the time of all and the steps of the longest.", "run_times": ["rough r²SCAN relaxations of a search, in our DFT code, 12 runs (168 atoms): 80 to 515 s each on 8 vCPUs (AMD EPYC).", "relaxations with a learned potential, and not DFT, 2 runs (168 atoms): 4 to 5 s each on one shared H100.", "rough r²SCAN relaxations of a search, in our DFT code, 51 runs (168 atoms): 107 to 3,130 s each on 4 vCPUs (AMD EPYC, AMD EPYC 9755, Intel Xeon).", "r²SCAN relaxation and single point, in our DFT code, 5 runs (168 atoms): 182 to 926 s each on 8 vCPUs (AMD EPYC, AMD EPYC 9755, Intel Xeon).", "single points in HSE06, DD-PBE0, HISS, with the search for lower states, in our DFT code, 4 runs (168 atoms): 40 to 181 s each on one H100.", "HSE06 relaxation and single point, in our DFT code, 4 runs (168 atoms): 26 to 69 s each on one H100.", "single points in HSE06, DD-PBE0, HISS, with the search for lower states, in our DFT code, 2 runs (168 atoms): 37 to 46 s each on one H200.", "HSE06 relaxation and single point, in our DFT code, 2 runs (168 atoms): 27 to 28 s each on one H200.", "r²SCAN force constants by finite differences, in our DFT code, 3 runs (168 atoms): 181 to 294 s each on 8 vCPUs (AMD EPYC, AMD EPYC 9755).", "the molecule O₂ in each method, in our DFT code (2 atoms): 46 s on one H200.", "the molecule H₂ in each method, in our DFT code (2 atoms): 46 s on one H200.", "rough r²SCAN relaxations of a search, in our DFT code (168 atoms): 7 s on one H200.", "r²SCAN relaxation and single point, in our DFT code (168 atoms): 14 s on one H200.", "single points in r²SCAN, HSE06, DD-PBE0, HISS, with the search for lower states, in our DFT code (168 atoms): 146 s on one H200.", "single points in HSE06, with the search for lower states, in our DFT code (168 atoms): 36 s on one H200."]}